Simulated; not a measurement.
{"formula": "MnNi3", "space_group": "Pmmn", "property": "magnetocrystalline anisotropy and orbital moments", "method": {"name": "r²SCAN with spin–orbit coupling, in the projected form, by second variation, summed by tetrahedra", "program": "dft", "known_error": "On 20 ferromagnetic metals in our tests, given their measured structures and orders, it had the measured easy direction for 16 and the anisotropy constant within a factor of two for 10, but another order can reverse its sign. r²SCAN has no unique form for spins that can tilt. On 60 random magnets with small cells, in the DFT code but with smearing, older PAW data and coarser k-meshes, the spin–orbit part in its multicollinear form, which we trust less, differed from the projected form's by a median of 21%, and had the other sign for 6. In the projected form, second variation came within 10% of self-consistent runs for 56 of the 58 of those that had both."}, "notes": ["The anisotropy field is 2K/M, the magnetic hardness is √(K/μ₀M²), and the bound on the energy product is for a coercivity as large as that field.", "The anisotropy is for 0 K, and includes the dipolar energy. We haven't tested the orbital moments against measurements.", "An element's sites are numbered as they come in the structure.", "The remaining notes are on the crystal's structure and ground state.", "r²SCAN can give a metal moments that are too large, or that the real one lacks, and can choose the wrong order."], "values": {"anisotropy_constant_MJ_per_m3": 0.21, "anisotropy_energy_meV_per_magnetic_atom": 0.015, "easy_axis": "c", "hard_axis": "b", "direction_is_clear_of_the_k_point_error": true, "anisotropy_field_T": 0.36, "magnetic_hardness_parameter": 0.35, "bound_on_the_energy_product_kJ_per_m3": 319, "spin_magnetisation_T": 1.47, "orbital_moments_μB": {"spins along c": {"Mn": 0.015, "Ni1": 0.048, "Ni2": 0.043}, "spins along a": {"Mn": 0.014, "Ni1": 0.057, "Ni2": 0.046}}}, "measured": ["Measured on Ni3Mn (L1_2, Pm-3m): magnetic anisotropy constant 0.03 MJ/m³.", "Measured on MnNi3 (Cu3Au(L1_2) type, ordered, Pm-3m): saturation magnetisation 1.09 T (extrapolated to 0 K, highest reported value).", "Measured on Ni3Mn (Cu3Au type, ordered, Pm-3m): saturation magnetisation 1.11 T (annealed near 400 C, low temperature, approximate).", "Measured on Ni3Mn (Pm-3m): saturation magnetisation 1.13 T (aged for maximum atomic ordering, approximate value)."], "structure": {"origin_choice": 2, "cell": {"a": 4.087, "b": 5.049, "c": 4.361}, "sites": [["Mn", "2a", 0.25, 0.25, 0.1646], ["Ni", "2b", 0.25, 0.75, 0.1842], ["Ni", "4e", 0.25, 0.0017, 0.6666]], "relaxed_in": "r²SCAN", "starting_structure": "a calculated one from the Alexandria database"}, "ground_state": {"method": "r²SCAN", "program": "dft", "energy_above_hull_meV_per_atom": 72, "magnetic_order": "ferromagnetic"}, "notes_on_the_results": {"notes": ["Spin–orbit coupling is added to the collinear state by second variation. In r²SCAN the spin moments within atomic spheres are Mn 3.55, Ni1 0.85, Ni2 0.73 μB. The magnetic atoms are taken to be those of Mn, Ni1 and Ni2.", "The easiest direction is c. Spins along a cost 0.0149 meV per magnetic atom more, and along b, the hardest, 0.0555. The barrier between the first two is K = 0.212 MJ/m³, to within about 0.041 from the k-points and how they are summed.", "In meV per magnetic atom, the energy along a less that along c is made of +0.0116 from spin–orbit coupling in second variation with smearing, +0.0046 from removing the smearing and −0.0013 from the dipolar fields between the atoms (without a sample's shape). Half the change in each element's spin–orbit energy is Mn +0.0005, Ni +0.0119. That splits what two elements cause together equally between them, and would add up to the first part if second order were exact.", "Orbital moments are means over a site's atoms, projected on orthogonalised (Löwdin) atomic orbitals, in second variation, and positive where parallel to the atom's spin.", "The dipolar part is summed over the spin density of the run without spin–orbit coupling. It leaves out each atom's field on itself, taking an atom to be all the points that lie nearest to it.", "In its projected form, r²SCAN sees the spin density only along the direction that is being tested, so a tilt of the spins away from that direction has no exchange field.", "The finest k-mesh has 4,000 points. The directions' energies are summed on it by tetrahedra, which have no smearing but converge more slowly with the k-mesh. The density, the spin and orbital moments and the elements' shares have a Gaussian smearing of 0.1 eV. The PAW data and the cutoff, of 528 eV, are the defaults of the DFT code.", "The remaining notes are on the crystal's structure and ground state.", "The crystal lies 72 meV per atom above another structure of this formula, a measured one (COD 1523338) in space group Pm-3m."]}, "run_times": {"this_property": ["r²SCAN single point (8 atoms, 500 k-points, spin-polarised): 32 s on 8 vCPUs (Intel Xeon).", "NumPy and SciPy, dipolar sum over the spin density: 3 s on 8 vCPUs (Intel Xeon).", "r²SCAN single point with force-theorem magnetic anisotropy, continued from the converged state (8 atoms, 500 k-points, 4,000-point k-mesh for the non-self-consistent bands, spin-polarised): 5.0 min on 8 vCPUs (Intel Xeon).", "Together these used 45 vCPU-minutes."]}}